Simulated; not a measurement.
{"formula": "Os3Sn7", "space_group": "Im-3m", "property": "plasma frequency and Fermi velocity", "method": {"name": "r²SCAN", "program": "The DFT code and BoltzTraP2 26.3.1", "known_error": "In our tests on 28 metals, its plasma frequencies missed the measured ones by 13% in the median and were mostly too high, most of all in the magnets Fe and FeSn, at 1.7 and 2.6 times the measured."}, "notes": ["BoltzTraP2 interpolated the bands from 364 irreducible k-points. The sums over the Fermi surface are at 300 K, without spin–orbit coupling. The plasma frequency is Drude's, unscreened. All electrons are taken to have one mean free path λ, which isn't calculated. Correlations that make electrons heavier are left out.", "The remaining notes are on the crystal's structure and ground state.", "The measured crystal that matches it was made under high pressure, and may be only metastable at normal pressure.", "r²SCAN puts grey tin, the reference for Sn, about 0.1 eV per atom too far below white tin, the metal (against the real difference in Mehl et al., arXiv:2010.07168). So a metal's formation energy can be about 0.1 eV too high for each Sn atom, as our fit to measured intermetallics also finds, with a wide scatter. That changes its energy above the hull only where elemental Sn is a competing phase."], "values": {"plasma_frequency_eV": 2.58, "rms_fermi_velocity_1e5_m_per_s": 2.92, "resistivity_times_mean_free_path_1e-16_ohm_m2": 24.2}, "structure": {"cell": {"a": 9.43}, "sites": [["Os", "12e", 0.3439, 0, 0], ["Sn", "12d", 0.25, 0, 0.5], ["Sn", "16f", 0.1605, 0.1605, 0.1605]], "relaxed_in": "r²SCAN", "starting_structure": "a measured one from the Crystallography Open Database"}, "ground_state": {"method": "r²SCAN", "program": "dft", "energy_above_hull_meV_per_atom": 52, "magnetic_order": "none"}, "notes_on_the_results": {"notes": ["On their own k-mesh, these sums have 0.63 states per eV and atom at the Fermi level."]}, "run_times": {"this_property": ["r²SCAN single point with band energies, 9 runs (20 atoms, 5×5×5 k-mesh): from 9 s (bands at 16 k-points) to 57 s (bands at 320 k-points) on 16 vCPUs (AMD EPYC), summing to 5.5 min.", "BoltzTraP2, band interpolation and Boltzmann transport, 5 runs (20 atoms, 7 bands): from 3 s (16 irreducible k-points) to 8 s (364 irreducible k-points) on 4 vCPUs (AMD EPYC), summing to 22 s.", "Together these used 89 vCPU-minutes."]}}